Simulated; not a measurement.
{"material": "amorphous Hf₅₂Si₃₂Sr₁₆ oxide", "nominal_atomic_percent": {"Hf": 18.31, "O": 64.79, "Si": 11.27, "Sr": 5.63}, "how_its_cells_were_made": "The learned potential PET-MAD-S 1.6 cooled 6 melts of about 98 atoms (starting temperature 4000 to 4500 K) at 88 to 98 K/ps, with its pressure corrected to DFT's, to 45% of their starting temperature, and then to 300 K in a few ps. VASP, in r²SCAN+rVV10 without spin, then relaxed each glass's atoms and volume at 0 K. Springs kept the hot anions from pairing. So fast a quench leaves more disorder than a real glass has, and the composition may really crystallise or unmix.", "cell": "Number 3 of 6. One cell's values scatter about the glass's.", "atoms_in_the_cell": {"Hf": 18, "O": 64, "Si": 11, "Sr": 6}, "structure": {"method": "A learned potential's quench, last relaxed in r²SCAN+rVV10 by our DFT code.", "cubic_cell_side_angstrom": 11.367, "positions_angstrom": {"Hf": [[6.11, 11.16, 0.13], [7.48, 5.1, 0.16], [11.08, 8.69, 5.14], [6.34, 9.64, 6.01], [7.44, 4.57, 3.66], [4.2, 11.32, 8.69], [2.25, 4.67, 0.49], [2.23, 3.56, 3.34], [2.83, 8.37, 7.01], [8.28, 1.98, 0.4], [9.7, 10.18, 11.01], [4.61, 9.75, 3.18], [10.56, 6.67, 11.13], [7.74, 3.87, 8.59], [10.16, 10.52, 7.6], [7.41, 0.41, 8.35], [5.59, 3.06, 1.97], [0.66, 9.1, 2.15]], "O": [[8.0, 10.54, 6.86], [5.49, 3.46, 8.79], [10.46, 8.43, 7.12], [4.74, 10.53, 1.42], [6.15, 5.43, 2.22], [10.37, 10.48, 5.59], [9.76, 3.78, 8.02], [10.38, 9.11, 3.22], [3.3, 3.79, 10.39], [2.75, 6.23, 6.76], [9.82, 6.98, 4.82], [4.53, 8.8, 5.96], [7.31, 2.21, 7.49], [2.39, 1.64, 3.22], [1.09, 3.52, 1.51], [6.14, 10.54, 4.25], [8.11, 6.95, 2.8], [6.77, 7.09, 0.46], [5.74, 3.67, 11.36], [4.53, 1.39, 10.29], [5.87, 10.41, 9.62], [8.46, 3.51, 10.55], [0.12, 10.21, 0.67], [3.27, 9.68, 8.46], [3.5, 10.94, 4.35], [1.54, 1.0, 5.52], [10.45, 6.74, 9.09], [9.61, 1.12, 8.04], [10.99, 9.42, 9.35], [7.21, 6.29, 4.92], [0.99, 7.38, 3.88], [5.16, 5.48, 6.16], [3.71, 3.57, 1.89], [6.67, 7.67, 7.14], [9.86, 0.92, 0.14], [10.0, 2.26, 5.74], [0.66, 11.28, 7.76], [0.88, 5.4, 10.69], [10.03, 1.71, 3.13], [2.82, 8.49, 2.54], [0.37, 3.62, 4.14], [6.45, 1.37, 1.45], [1.37, 7.59, 8.33], [5.56, 0.06, 7.23], [9.37, 5.52, 0.76], [9.27, 4.1, 4.06], [7.34, 5.62, 9.66], [8.71, 10.38, 9.24], [9.33, 8.24, 11.15], [3.0, 1.32, 7.69], [7.71, 3.59, 1.81], [6.09, 3.23, 3.99], [2.28, 5.71, 2.37], [7.26, 1.19, 10.28], [5.67, 8.06, 2.82], [0.34, 7.35, 1.2], [3.22, 4.16, 5.05], [1.1, 10.81, 3.27], [7.89, 8.82, 4.84], [7.85, 10.45, 0.64], [1.54, 9.09, 5.83], [3.61, 6.68, 4.34], [7.47, 5.01, 7.01], [0.57, 2.49, 7.49]], "Si": [[6.58, 7.05, 2.05], [6.59, 6.21, 6.48], [3.65, 5.64, 5.58], [2.12, 0.31, 4.17], [8.35, 7.4, 4.37], [10.27, 2.42, 7.34], [4.74, 3.05, 10.15], [11.22, 8.05, 8.52], [10.3, 2.83, 4.25], [2.47, 7.08, 3.27], [1.48, 1.12, 7.13]], "Sr": [[7.36, 8.1, 9.57], [0.89, 5.07, 8.28], [8.76, 10.95, 3.83], [5.14, 2.6, 6.41], [10.81, 5.73, 2.91], [0.45, 1.15, 1.49]]}}, "density": {"method": "The volume that VASP's r²SCAN+rVV10 gave after the learned potential's quench.", "known_error": "It was 4% from the measured density (root mean square) in 45 oxide glasses and dense films.", "g_per_cm3": 5.73}, "thermal_conductivity": {"method": "Calculated by the harmonic theory of Allen and Feldman, in r²SCAN+rVV10 without spin, by our plane-wave PAW DFT code. That relaxed the cell's atoms again at its volume, to 0.003 eV/Å, and found its force constants by perturbation theory, at 500 eV and Γ. They were interpolated to 4×4×4 wavevectors, with the long-ranged forces of the Born charges. A mode's diffusivity sums its couplings to the others by the heat flux, and we gave that sum's delta function a Gaussian's standard deviation of 1.2 meV, which is four spacings of the lower half of the modes. The modes have Bose–Einstein statistics, and the structure is frozen at every temperature. Anharmonicity, the long free paths of sound waves, any electrons' heat and a film's interfaces are left out.", "known_error": "It usually reads low, and it failed its check on films. For about 55 bulk oxide glasses at room temperature, it gave a median 0.8 of the measured value, and 0.65 to 1.1 for eight in ten. About a quarter of those were measured as diffusivities, which we multiplied by our own heat capacities. For 19 oxide and nitride films the median was 0.8 too, but that range was 0.5 to 1.6, and it predicted the changes between one laboratory's films no better than assuming none. In–Zn and In–Ga–Zn oxides read 0.45 to 0.75, and no oxide of Hf or Zr could be checked. Other temperatures are nearly unchecked, and the cold values can be much lower still, as Si₃N₄'s was at 100 K.", "at_300_k_w_per_m_k": 0.542, "along_x_y_and_z_at_300_k_w_per_m_k": [0.555, 0.546, 0.526], "by_temperature_w_per_m_k": {"100 K": 0.3, "150 K": 0.391, "200 K": 0.457, "250 K": 0.506, "300 K": 0.542, "400 K": 0.591, "500 K": 0.62, "600 K": 0.638}}, "dielectric_response": {"method": "Perturbation theory in r²SCAN+rVV10 by our DFT code, on a shifted 2×2×2 mesh, with the ions' part from the harmonic modes at Γ. One soft mode can dominate that part in a cell.", "known_error": "These weren't themselves checked against measurements. In 356 oxide cells both constants were a median 2% above those of a method in VASP, whose static constant erred by about 25% against measured oxides. That one was 1.6 to 1.8 times too high for five of nine films with much La or Zr, and only 0.4 to 0.6 of the four highest measured constants, those of Nb₂O₅, SrTa₂O₆, LaLuO₃ and a bismuth borate.", "electronic_dielectric_constant": 3.13, "static_dielectric_constant": 10.4, "mean_born_charges_e": {"Hf": 4.5, "O": -2.08, "Si": 3.35, "Sr": 2.52}}, "run_times": ["r²SCAN+rVV10 relaxation, perturbation theory with a field and Allen–Feldman sums in our DFT code (99 atoms): 794 s on 16 vCPUs (AMD EPYC)."]}